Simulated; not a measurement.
{"formula": "La2Ga3Ge", "space_group": "Pmm2", "property": "optical response and colour of a metal", "method": {"name": "r²SCAN", "program": "dft", "known_error": "In our tests on 21 metals, its reflectance near 633 nm missed the measured one by 4 percentage points in the median, but by 19 to 28 in copper, TiN and AuAl₂, and in an earlier test by 38 in VN."}, "notes": ["The spectrum is that of independent particles, without local fields or spin–orbit coupling. The free electrons' damping isn't calculated, but taken as 0.1 eV. The transitions between bands are smeared by 0.1 eV, and their lifetimes, which would smooth peaks and dips, are left out.", "A reflectance is a flat surface's at normal incidence, and the colour is that of its mirror reflection in daylight. They and ε are means over polarisations. The film is free-standing and has that mean ε, and the sunlight is AM1.5G. The sphere is far smaller than the wavelength, and a value for a range is a mean over photon energy. The dip is the lowest clear local minimum from 390 to 750 nm, and its place is only rough.", "r²SCAN misplaces the f levels of La, so the transitions from or to them are unreliable.", "The lowest plasmon is taken as the first energy at which ε₁ rises through zero with an ε₂ under 2, or under 5 if that zero is sharp. The strongest peak of energy loss can lie far higher. Over 8 eV ε₁ often grazes zero, so the plasmon can be many eV wide, and another zero could have counted. Its energy hasn't been tested against measurement."], "structure": {"cell": {"a": 4.263, "b": 4.488, "c": 7.376}, "sites": [["La", "1a", 0, 0, 0], ["La", "1c", 0.5, 0, 0.4933], ["Ga", "1b", 0, 0.5, 0.3351], ["Ga", "1b", 0, 0.5, 0.6669], ["Ga", "1d", 0.5, 0.5, 0.8255], ["Ge", "1d", 0.5, 0.5, 0.1606]], "relaxed_in": "r²SCAN", "starting_structure": "a calculated one from the Alexandria database"}, "values": {"unscreened_plasma_energy_of_free_electrons_eV": 3.53, "least_unscreened_plasma_energy_over_polarisations_eV": 3.09, "polarisation_of_plasmon_and_onset": "along a", "lowest_plasmon_eV": 13.2, "interband_onset_eV": null, "reflectance_percent": {"450 nm": 43, "550 nm": 43, "633 nm": 55, "650 nm": 58}, "permittivity_at_633_nm": {"ε1": -3.8, "ε2": 17}, "dip_in_reflectance": {"wavelength_nm": 490, "reflectance_percent": 41}, "interband_ε2": {"0.5 eV": 8.3, "0.75 eV": 5.5, "1 eV": 14, "1.25 eV": 30, "1.5 eV": 33, "2 eV": 15, "3 eV": 17, "5 eV": 9.1}, "plasmonic_quality_−ε1/ε2_at_633_nm": 0.23, "colour_CIELAB": {"L*": 73, "a*": 8, "b*": 2, "C*": 8}, "sunlight_absorbed_by_an_opaque_piece_percent": 48, "daylight_through_a_10_nm_film_percent": 32, "width_of_hyperbolic_range_eV": 0.0, "absorption_of_a_small_sphere_in_water_um2_per_um3": {"400 to 700 nm": 14, "700 to 1350 nm": 3.6}, "mean_interband_ε2_from_800_to_2500_nm": 18}, "ground_state": {"method": "r²SCAN", "program": "dft", "energy_above_hull_meV_per_atom": 0, "magnetic_order": "none"}, "notes_on_the_results": {"notes": ["The free electrons' plasma energy is 3.53 eV (3.9 along a, 3.1 along b and 3.6 along c). The plasmon is given for light polarised along a, where the crystal conducts best. That polarisation's ε₁ first rises through zero at 0.69 eV, but with an ε₂ of 8.4 that is too damped to count as a plasmon. The lowest zero that is sharp, or has little loss, is the plasmon at 13.20 eV.", "Up to 8 eV, the mean ε₂ of the transitions between bands has local peaks of 35 at 1.4 eV and 17 at 3.1 eV. For light polarised along a, the ε₂ of the transitions between bands is already over 1 at 0.3 eV, the lowest energy that is looked at, so no onset is given. A clear window, in which it stays under 1 just above the plasmon, is looked for only where the plasmon lies under 5 eV.", "At 633 nm, by axis, ε is −2.7 + 19i along a, −2.4 + 11i along b and −6.4 + 21i along c. Depending on the polarisation, it reflects 55% along a, 49% along b and 61% along c, a contrast of 12 points.", "The absorption of a small sphere of it in water has no strong, clear peak between 0.5 and 5 eV, but rises to 57 μm² per μm³ by 5 eV. The sphere's plasmon needs ε₁ near −3.5 and a small ε₂.", "From 4.09 eV to 5.08 eV, ε₁ is negative for one polarisation and positive for another, and that is the widest of several such stretches. But to count as hyperbolic it has to be larger in size than ε₂ in both, and no such range is 0.05 eV wide. Within that stretch it comes nearest at 4.72 eV, where ε is −3.0 + 8.4i along a, 2.0 + 9.2i along b and −2.7 + 8.9i along c."]}, "run_times": {"this_property": ["r²SCAN single point with independent-particle optics (6 atoms, 400 k-points, 100-point k-mesh for the optics, 103 bands, k·p interpolation between the k-points): 57 s on 4 vCPUs (AMD EPYC)."]}}